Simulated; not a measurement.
{"property": "how strain changes a hop's barrier", "host": "hexagonal La2O3", "formula": "La2O3", "defect": "Hf on a site of La paired with a vacancy of La", "symbol": "Hf_La–v_La", "method": "Plane-wave PAW DFT, in a supercell of 120 sites with one k-point away from Γ, Gaussian smearing of 0.01 eV and no symmetry, at 0 K and without vibrations, dispersion or spin–orbit coupling. The starts are the lowest form and the highest saddle of the lowest path for long-range travel that a search with elastic bands had found in r²SCAN, without strain and with an older build. That path keeps the vacancy within 5.6 Å of the guest. r²SCAN relaxed the atoms to 0.005 eV/Å without strain, and to 0.01 at each strain of the series. The saddle, to twice those forces, came from a minimum-mode search that tested its curvature and order once but not its ends, and was mostly followed by relaxations across that mode and our own Newton steps along it. HSE06 and PBEsol each moved the atoms again, without strain. Each method has its own lattice and elastic constants, and its cutoff's middle is 570 eV in r²SCAN, 510 eV in HSE06 and 510 eV in PBEsol. Each relaxed cell was searched for lower electronic states. A strained one starts from the unstrained structure and magnetic order, so another form may come lower under strain. Dipoles come from the stress less the perfect supercell's, averaged over the defect's own symmetry. Charged formation energies have Kumagai and Oba's correction, with r²SCAN's static permittivity and its slope in the strain. Their dipoles take the band edge's own slope, in place of the program's estimated offset. A barrier is a plain difference of energies.", "known_error": "This kind missed its check against measurements. The main methods missed five measured migration volumes, all small, by 93% of their mean size on average. Only one was in a host with a gap, germanium, where r²SCAN has the right sign but over twice the size. No saddle's anisotropy was checked. A migration volume can depend on the supercell's size, mostly in oxides and Ge. In r²SCAN a larger supercell changed 13 of 77 migration volumes by over 10% and 0.5 Å³, with a median of 19% among those. Ten of them were among the 32 in oxides, and two among the five in Ge.", "definitions": "Strain and stress are positive in tension. The conventional cell's a lies along x and its b in the plane of x and y, and tensors are listed as xx, yy, zz, yz, xz and xy. The elastic dipole is minus the formation energy's slope in the strain, with the atoms' chemical potentials fixed. The relaxation volume is that energy's slope in the pressure, where 1 Å³ is 6.24 meV/GPa. It's the crystal's change of volume at a fixed number of sites. An atom's listed neighbours are only its nearest, and may leave out bonds that are over about a tenth longer. So these volumes and the series leave out the new site that a vacancy's atom may take elsewhere, which its formation volume and enthalpy would include. A charged defect's values depend on where its electrons go, and have the Fermi level tied to the valence band's top unless they name the conduction band. Where a strain splits either edge, dipoles and slopes take its mean. In this host two valleys of the valence band's top are nearly level, so its slope is a blend of theirs. The barrier is the saddle's energy over the lowest form's, which needn't lie beside it, and leaves out the defect's formation. The migration dipole is the saddle's less the mean over the lowest form's orientations, and a positive migration volume means that pressure raises the barrier. Under biaxial strain the crystal is a film on the named plane with a free face, and under uniaxial stress a bar along the named direction with free sides, both by linear elasticity. Slopes are for the printed orientation under each equivalent plane or direction. The series takes at each sign the one that lowers the energy most, as if the defect could turn, and does so for the form and the saddle separately, so it gives the easiest copy of this hop, which needn't be enough for long-range travel. The barrier's slopes hold only while a strain splits the lowest form's orientations by less than kT.", "notes": ["Another saddle on the path lay within 0.15 eV of this one, and could become the highest under strain.", "Another form lay within 0.15 eV of the lowest, and could fall below it under strain.", "This charge needn't be the stable one at a given Fermi level.", "Without strain, one such path runs only within one plane, or any equivalent one, and the search found none as low that spreads further."], "host_crystal": {"space_group": "P-3m1", "a_b_c_Å": {"r²SCAN": [3.935, 3.935, 6.127], "HSE06": [3.919, 3.919, 6.139], "PBEsol": [3.906, 3.906, 6.041]}, "volume_per_atom_Å3": {"r²SCAN": 16.43, "HSE06": 16.33, "PBEsol": 15.97}, "bulk_modulus_GPa": {"r²SCAN": 116, "HSE06": 117, "PBEsol": 117}, "elastic_constants_in_r²SCAN_GPa": {"C11": 212, "C12": 127, "C13": 85, "C14": 31, "C24": -31, "C33": 134, "C44": 64, "C56": 31, "C66": 43}, "band_gap_eV": {"r²SCAN": 4.23, "HSE06": 5.28, "PBEsol": 3.77}, "gap_under_pressure_meV_per_GPa": {"r²SCAN": 1.8, "HSE06": 5.2, "PBEsol": 2.1}}, "lowest_form": {"charge": -2, "net_spin_μB": 0, "structure_in_r²SCAN": {"point_group_within_0.1_Å": "m", "in_words": "One Hf has 5 O at 2.00 to 2.19 Å, and lies 0.34 Å from a site of La, which in the perfect crystal has 7 neighbours at a mean 2.53 Å. A site of La, which in the perfect crystal has 7 neighbours at a mean 2.53 Å, is empty, with 3 O at 2.46 to 2.58 Å, 3 O at 3.03 to 3.06 Å and 1 O at 3.27 Å from its middle. The host's other largest moves are O by 0.94 Å, O by 0.52 Å, O by 0.39 Å and O by 0.39 Å.", "nearest_atoms_Å": ["Hf 0.00 -1.25 -1.43", "O 0.00 -1.19 0.57", "O 0.00 0.72 -1.80", "O -1.89 -2.01 -1.09", "O 1.89 -2.01 -1.09", "O 0.00 -2.85 -2.92", "O -2.03 2.42 0.67", "O 2.03 2.42 0.67", "O 2.20 -0.10 3.03", "O -2.20 -0.10 3.03", "O 0.00 3.83 3.07", "O -2.32 0.07 -3.36", "O 2.32 0.07 -3.36"]}, "Bader_charges_and_volumes_in_r²SCAN": "Hf +2.59 e and 11.8 Å³; the perfect host's La +2.09 e and 18.8 Å³; the perfect host's O -1.39 e and 14.8 Å³", "elastic_dipole_eV": {"r²SCAN": [2.5, -5.4, -2.0, 1.1, 0.0, 0.0], "HSE06": [3.1, -4.4, 0.8, 1.4, 0.0, 0.0], "PBEsol": [0.0, -6.8, 0.0, 1.3, 0.0, 0.0]}, "relaxation_volume_Å3": {"r²SCAN": -2.5, "HSE06": 0.3, "PBEsol": -1.6}, "relaxation_volume_with_the_Fermi_level_at_the_conduction_band_Å3": {"r²SCAN": -3.1, "HSE06": -1.4, "PBEsol": -2.3}}, "saddle": {"charge": -2, "net_spin_μB": 0, "structure_in_r²SCAN": {"point_group_within_0.1_Å": "1", "in_words": "One Hf lies between the sites, with 4 O at 1.94 to 2.01 Å. A site of La, which in the perfect crystal has 7 neighbours at a mean 2.53 Å, is empty, with 1 O at 2.06 Å, 2 O at 2.43 to 2.49 Å, 1 O at 2.80 Å, 2 O at 3.04 Å and 1 O at 3.33 Å from its middle. A site of La, which in the perfect crystal has 7 neighbours at a mean 2.53 Å, is empty, with 1 O at 2.15 Å, 2 O at 2.40 to 2.45 Å, 1 O at 2.75 Å and 3 O at 2.96 to 3.04 Å from its middle. The host's other largest moves are O by 0.89 Å, O by 0.80 Å, O by 0.52 Å and O by 0.40 Å.", "nearest_atoms_Å": ["Hf -0.47 -0.12 0.16", "O 1.21 0.65 0.75", "O -0.65 -0.41 -1.76", "O -0.66 -1.99 0.70", "O -2.35 0.47 0.54", "O -0.76 4.11 0.60", "O 3.27 -2.84 0.66", "O -0.72 1.64 2.88", "O -2.99 2.95 -1.66", "O 1.49 2.97 -1.75", "O 3.36 -0.28 -1.76", "O 1.09 -4.22 -1.68", "O 1.25 -1.62 3.26"]}, "Bader_charges_and_volumes_in_r²SCAN": "Hf +2.49 e and 13.2 Å³", "elastic_dipole_eV": {"r²SCAN": [17.9, 8.6, 7.1, -3.5, -3.5, 7.2], "HSE06": [20.3, 10.5, 10.6, -3.8, -3.5, 7.7], "PBEsol": [15.7, 6.7, 9.5, -3.2, -3.5, 7.0]}, "relaxation_volume_Å3": {"r²SCAN": 12.9, "HSE06": 17.0, "PBEsol": 13.8}, "relaxation_volume_with_the_Fermi_level_at_the_conduction_band_Å3": {"r²SCAN": 12.3, "HSE06": 15.3, "PBEsol": 13.1}}, "hop": {"largest_moves_between_its_ends": "O by (0.0, -0.4, -1.2) Å, O by (0.3, -0.2, 1.2) Å and O by (-1.0, 0.5, -0.4) Å", "barrier_eV": {"r²SCAN": 1.89, "HSE06": 1.83, "PBEsol": 1.92}, "migration_dipole_eV": {"r²SCAN": [19.4, 10.0, 9.1, -3.5, -3.5, 7.2], "HSE06": [21.0, 11.2, 9.8, -3.8, -3.5, 7.7], "PBEsol": [19.2, 10.1, 9.5, -3.2, -3.5, 7.0]}, "migration_volume_Å3": {"r²SCAN": 15.5, "HSE06": 16.8, "PBEsol": 15.5}, "slopes_of_the_barrier": {"meV_per_%_of_biaxial_strain": {"(0 0 1)": {"r²SCAN": -178, "HSE06": -203, "PBEsol": -170}}, "meV_per_%_of_strain_under_uniaxial_stress": {"[1 0 0]": {"r²SCAN": -138, "HSE06": -151, "PBEsol": -130}, "[1 1 0]": {"r²SCAN": -108, "HSE06": -114, "PBEsol": -106}, "[0 1 0]": {"r²SCAN": 143, "HSE06": 162, "PBEsol": 135}}}, "classical_rates_with_an_assumed_prefactor_of_1e13_per_s": {"at_400_°C": {"log10_of_hops_per_s": {"r²SCAN": -1.2, "HSE06": -0.7, "PBEsol": -1.4}, "factor_at_1_GPa_of_pressure": {"r²SCAN": 0.19, "HSE06": 0.16, "PBEsol": 0.19}, "range_of_the_methods_in_decades": 0.7}}}, "agreement_of_the_methods": "Each of the defect's volumes and slopes has 3 methods. Of the 9 that aren't close to zero, they differ on the sign of 1 (the volume of the lowest form), and their range is a median 17% of the largest size.", "series_in_r²SCAN": {"hydrostatic_pressure": {"volume_change_%": [-1.5, 0.0, 1.5], "pressure_GPa": [1.79, 0.0, -1.68], "lowest_form": {"mean_distance_from_Hf_to_its_5_nearest_O_Å": [2.061, 2.063, 2.065], "mean_distance_from_an_empty_site_of_La_to_its_neighbours_Å": [2.811, 2.844, 2.878]}, "saddle": {"mean_distance_from_Hf_to_its_4_nearest_O_Å": [1.961, 1.962, 1.965], "mean_distance_from_an_empty_site_of_La_to_its_neighbours_Å": [2.682, 2.71, 2.735]}, "barrier_eV": [2.055, 1.89, 1.721]}, "biaxial_strain_on_(0 0 1)": {"strain_%": [-2.0, -1.0, 0.0, 1.0, 2.0], "stress_GPa": [-5.02, -2.41, 0.0, 2.2, 4.2], "volume_change_per_unit_strain": 0.73, "lowest_form": {"mean_distance_from_Hf_to_its_5_nearest_O_Å": [2.054, 2.059, 2.063, 2.067, 2.07], "mean_distance_from_an_empty_site_of_La_to_its_neighbours_Å": [2.806, 2.825, 2.844, 2.865, 2.888]}, "saddle": {"mean_distance_from_Hf_to_its_4_nearest_O_Å": [1.963, 1.963, 1.962, 1.962, 1.963], "mean_distance_from_an_empty_site_of_La_to_its_neighbours_Å": [2.671, 2.691, 2.71, 2.726, 2.742]}, "barrier_eV": [2.186, 2.055, 1.89, 1.701, 1.494]}, "uniaxial_stress_along_[1 0 0]_unless_another_is_named": {"strain_%": [-1.0, 0.0, 1.0], "stress_GPa": [-0.89, 0.0, 0.87], "volume_change_per_unit_strain": 0.14, "lowest_form": {"direction": ["[1 1 0]", null, "[1 0 0]"], "mean_distance_from_Hf_to_its_5_nearest_O_Å": [2.061, 2.063, 2.062], "mean_distance_from_an_empty_site_of_La_to_its_neighbours_Å": [2.84, 2.844, 2.848]}, "saddle": {"direction": ["[0 1 0]", null, "[1 0 0]"], "mean_distance_from_Hf_to_its_4_nearest_O_Å": [1.964, 1.962, 1.962], "mean_distance_from_an_empty_site_of_La_to_its_neighbours_Å": [2.707, 2.71, 2.718]}, "barrier_eV": [1.777, 1.89, 1.81]}}, "run_times": ["r²SCAN relaxation and search for lower states of the perfect supercell, in the DFT code (120 atoms): 177 s on 8 vCPUs (AMD EPYC).", "r²SCAN relaxation and search for lower states, in the DFT code (119 atoms): 233 s on 8 vCPUs (AMD EPYC).", "r²SCAN relaxations and searches for lower states under strain of the perfect supercell, in the DFT code, 5 runs (120 atoms): 315 to 698 s each on 8 vCPUs (AMD EPYC).", "r²SCAN relaxations and searches for lower states under strain, in the DFT code (119 atoms): 1,690 s on 8 vCPUs (AMD EPYC).", "r²SCAN saddle search and search for lower states, in the DFT code (119 atoms): 816 s on 8 vCPUs (AMD EPYC).", "r²SCAN saddle searches and searches for lower states under strain, in the DFT code (119 atoms): 2,645 s on 8 vCPUs (Intel Xeon).", "HSE06 relaxation and search for lower states of the perfect supercell, in the DFT code (120 atoms): 48 s on one H200.", "HSE06 relaxation and search for lower states, in the DFT code (119 atoms): 984 s on 16 vCPUs (Intel Xeon).", "HSE06 saddle search and search for lower states, in the DFT code (119 atoms): 1,081 s on 16 vCPUs (Intel Xeon).", "PBEsol relaxation and search for lower states of the perfect supercell, in the DFT code (120 atoms): 154 s on 8 vCPUs (AMD EPYC).", "PBEsol relaxation and search for lower states, in the DFT code (119 atoms): 199 s on 8 vCPUs (AMD EPYC).", "PBEsol saddle search and search for lower states, in the DFT code (119 atoms): 249 s on 8 vCPUs (AMD EPYC)."]}